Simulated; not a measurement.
{"series": "NH₃ through sheets with a six-atom hole (one ring) whose 6 rim atoms each carry one H", "what_changes": "the sheet", "about": "These values are gathered from the members' own records, and the series may have further members that aren't given here. A pair of members is compared in the methods that have both. The methods disagree on it if two put it in opposite orders, each by more than any stated margin, and it's otherwise too close to tell if one is within that margin. Signs are counted likewise. A percentage is null where the mean size is within the margin. Agreement between methods doesn't show that they're right.", "quantities": [{"quantity": "the highest saddle on the lowest way through that was found, over the free gas and the empty sheet (negative where it's no barrier to a molecule that comes from the gas), in eV", "methods_and_checks": ["Plane-wave PAW DFT in VASP 6.6.1, on a neutral, free-standing sheet. r²SCAN+rVV10 (in TaS₂ and NbS₂, rev-vdW-DF2) relaxed the minima and paths, which the learned potential PET-MAD-S 1.6 proposed, and the other functionals are single points at its structures. Energies are static, with no zero-point terms. This kind missed four of its five marks against measurements, in r²SCAN+rVV10, one of them only for want of two rates. The barriers out of bilayer silica's cage for Ar, Kr and Xe are 1% under, 11% over and 22% over those that we infer from release temperatures on Ru (Zhong et al., Adv. Funct. Mater. 29, 1806583), so their rise from Ar to Xe is 57% too steep. Ten wells on graphene are 19% deeper in all than values scaled from graphite's, and neon's twice as deep. Three wells' heights are within 4%. Of twelve measured limits on rates through perfect sheets, ten are met, and for two we have no rate. We found no measured barrier for a known vacancy, boundary or hole, so those are unchecked. The search can miss a lower path or minimum. Eight random cases were searched again, harder and from another seed: seven gave the same within 2 meV, and one a top 16% higher. In cells 1.8 times as large, three cases on graphene and h-BN had tops and wells within 7%. The other functionals are at the main one's lattice constant, so part of their spread is strain. In graphene and h-BN, RPBE gains about 0.8 eV for each Å by which the sheet's bonds lengthen in all, which can be most of a low barrier, and rev-vdW-DF2 a third of that. On the chalcogenides that turns the relaxations' noise into up to 0.01 eV, or all of helium's well. "], "members": [{"member": "graphene", "note": "At the top the sheet's bonds are 0.33 Å longer in all than when it is empty. By a fit across our cases, that alone lowers RPBE+D3(0)'s value by about 0.3 eV, as the sheet isn't at its own lattice constant, so the spread here isn't that of the fully relaxed methods.", "r²SCAN+rVV10": 1.76, "HSE06+D3(BJ)": 1.86, "rev-vdW-DF2": 1.75, "RPBE+D3(0)": 1.61}, {"member": "monolayer h-BN", "note": "The gas bonds to the opening on its way, so it may stay there, and block it or react further, instead of passing. The search met a minimum in which the gas has bonded to the sheet, whole but with one of the sheet's H in place of one of its own, 0.38 eV under the free gas in r²SCAN+rVV10, which includes any change in the sheet's own form. At the top the sheet's bonds are 0.51 Å longer in all than when it is empty. By a fit across our cases, that alone lowers RPBE+D3(0)'s value by about 0.4 eV, as the sheet isn't at its own lattice constant, so the spread here isn't that of the fully relaxed methods.", "r²SCAN+rVV10": 1.2, "HSE06+D3(BJ)": 1.35, "rev-vdW-DF2": 1.14, "RPBE+D3(0)": 0.96}], "agreement": {"margin": 0.05, "all methods": {"on_each_member's_sign": {"agree": 2, "disagree": 0}, "on_each_pair's_order": {"agree": 1, "disagree": 0}}, "HSE06+D3(BJ) against r²SCAN+rVV10": {"on_each_member's_sign": {"agree": 2, "disagree": 0}, "on_each_pair's_order": {"agree": 1, "disagree": 0}, "mean_difference": 0.125, "mean_absolute_difference_as_percent_of_the_mean_size": 8.4, "mean_absolute_difference_in_changes_between_members_as_percent_of_their_mean_size": 8.9}, "rev-vdW-DF2 against r²SCAN+rVV10": {"on_each_member's_sign": {"agree": 2, "disagree": 0}, "on_each_pair's_order": {"agree": 1, "disagree": 0}, "mean_difference": -0.035, "mean_absolute_difference_as_percent_of_the_mean_size": 2.4, "mean_absolute_difference_in_changes_between_members_as_percent_of_their_mean_size": 8.9}, "RPBE+D3(0) against r²SCAN+rVV10": {"on_each_member's_sign": {"agree": 2, "disagree": 0}, "on_each_pair's_order": {"agree": 1, "disagree": 0}, "mean_difference": -0.195, "mean_absolute_difference_as_percent_of_the_mean_size": 13.2, "mean_absolute_difference_in_changes_between_members_as_percent_of_their_mean_size": 16.1}}}, {"quantity": "the lowest unbonded minimum that was found at the opening before any hump of the way through, from above, over the free gas and the empty sheet (negative where it binds), in eV", "methods_and_checks": ["Plane-wave PAW DFT in VASP 6.6.1, on a neutral, free-standing sheet. r²SCAN+rVV10 (in TaS₂ and NbS₂, rev-vdW-DF2) relaxed the minima and paths, which the learned potential PET-MAD-S 1.6 proposed, and the other functionals are single points at its structures. Energies are static, with no zero-point terms. This kind missed four of its five marks against measurements, in r²SCAN+rVV10, one of them only for want of two rates. The barriers out of bilayer silica's cage for Ar, Kr and Xe are 1% under, 11% over and 22% over those that we infer from release temperatures on Ru (Zhong et al., Adv. Funct. Mater. 29, 1806583), so their rise from Ar to Xe is 57% too steep. Ten wells on graphene are 19% deeper in all than values scaled from graphite's, and neon's twice as deep. Three wells' heights are within 4%. Of twelve measured limits on rates through perfect sheets, ten are met, and for two we have no rate. We found no measured barrier for a known vacancy, boundary or hole, so those are unchecked. The search can miss a lower path or minimum. Eight random cases were searched again, harder and from another seed: seven gave the same within 2 meV, and one a top 16% higher. In cells 1.8 times as large, three cases on graphene and h-BN had tops and wells within 7%. The other functionals are at the main one's lattice constant, so part of their spread is strain. In graphene and h-BN, RPBE gains about 0.8 eV for each Å by which the sheet's bonds lengthen in all, which can be most of a low barrier, and rev-vdW-DF2 a third of that. On the chalcogenides that turns the relaxations' noise into up to 0.01 eV, or all of helium's well. "], "members": [{"member": "graphene", "r²SCAN+rVV10": -0.42, "HSE06+D3(BJ)": -0.39, "rev-vdW-DF2": -0.36, "RPBE+D3(0)": -0.38}, {"member": "monolayer h-BN", "r²SCAN+rVV10": -0.244, "HSE06+D3(BJ)": -0.208, "rev-vdW-DF2": -0.216, "RPBE+D3(0)": -0.231}], "agreement": {"margin": 0.02, "all methods": {"on_each_member's_sign": {"agree": 2, "disagree": 0}, "on_each_pair's_order": {"agree": 1, "disagree": 0}}, "HSE06+D3(BJ) against r²SCAN+rVV10": {"on_each_member's_sign": {"agree": 2, "disagree": 0}, "on_each_pair's_order": {"agree": 1, "disagree": 0}, "mean_difference": 0.033, "mean_absolute_difference_as_percent_of_the_mean_size": 9.9, "mean_absolute_difference_in_changes_between_members_as_percent_of_their_mean_size": 3.4}, "rev-vdW-DF2 against r²SCAN+rVV10": {"on_each_member's_sign": {"agree": 2, "disagree": 0}, "on_each_pair's_order": {"agree": 1, "disagree": 0}, "mean_difference": 0.044, "mean_absolute_difference_as_percent_of_the_mean_size": 13.3, "mean_absolute_difference_in_changes_between_members_as_percent_of_their_mean_size": 18.2}, "RPBE+D3(0) against r²SCAN+rVV10": {"on_each_member's_sign": {"agree": 2, "disagree": 0}, "on_each_pair's_order": {"agree": 1, "disagree": 0}, "mean_difference": 0.0265, "mean_absolute_difference_as_percent_of_the_mean_size": 8.0, "mean_absolute_difference_in_changes_between_members_as_percent_of_their_mean_size": 15.3}}}]}